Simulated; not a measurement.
{"formula": "CsPbBr3", "space_group": "Pnma", "property": "the gap, split-off energies, and Rashba and valley splittings of an insulator", "method": {"name": "a study of the band edges with spin–orbit coupling, starting from the crystal as relaxed in r²SCAN+rVV10", "program": "dft", "settings": {"functional": "r2SCAN"}, "run_in": "r²SCAN with spin–orbit coupling", "as_run": ["The DFT code calculated the crystal again in r²SCAN with spin–orbit coupling, self-consistently and with no atom moved."], "in_general": "The DFT code finds the band edges self-consistently with spin–orbit coupling, on the ground state's structure. A Rashba or other linear coefficient is half the slope at which the spins' branches part, from where time reversal joins them. In r²SCAN, split-off energies lie typically 5% under the measurements in Carrier and Wei (arXiv:cond-mat/0403409). One giant Rashba splitting matches Sakano's photoemission (arXiv:1205.3005). The gaps are too narrow. The DFT code gives the levels and spins. Our own scripts take their differences and slopes, and take the crystal field out of a split-off energy by Hopfield's model."}, "notes": ["The DFT code calculated the crystal again in r²SCAN with spin–orbit coupling, self-consistently and with no atom moved.", "The crystal has an inversion, which with time reversal keeps every level twofold, so no band's spins are split."], "values": {"band_gap_with_spin–orbit_coupling_in_r²SCAN_in_eV": 1.26, "split-off_energy_of_the_valence_edge_in_r²SCAN_in_eV": null, "spin_splitting_at_the_valence_edge_in_r²SCAN_in_meV": 0, "linear_coefficient_of_the_valence_edge's_spin_splitting_in_r²SCAN_in_eV_Å": 0, "share_of_Rashba's_pattern_in_the_valence_edge's_spins_in_r²SCAN_in_%": 0, "share_of_the_valence_edge's_spins_on_one_axis_in_r²SCAN_in_%": null, "overall_share_of_the_valence_edge's_spins_on_one_axis_in_r²SCAN_in_%": null, "split-off_energy_of_the_conduction_edge_in_r²SCAN_in_eV": null, "spin_splitting_at_the_conduction_edge_in_r²SCAN_in_meV": 0, "linear_coefficient_of_the_conduction_edge's_spin_splitting_in_r²SCAN_in_eV_Å": 0, "share_of_Rashba's_pattern_in_the_conduction_edge's_spins_in_r²SCAN_in_%": 0, "share_of_the_conduction_edge's_spins_on_one_axis_in_r²SCAN_in_%": null, "overall_share_of_the_conduction_edge's_spins_on_one_axis_in_r²SCAN_in_%": null, "valley_splitting_of_the_valence_edge_in_r²SCAN_in_meV": 0}, "structure": {"cell": {"a": 8.434, "b": 11.736, "c": 7.909}, "sites": [["Cs", "4c", 0.0727, 0.25, 0.4746], ["Pb", "4a", 0, 0, 0], ["Br", "4c", 0.4958, 0.25, 0.57], ["Br", "8d", 0.196, 0.5362, 0.6891]], "relaxed_in": "r²SCAN+rVV10", "starting_structure": "a measured one from the Crystallography Open Database"}, "notes_on_the_results": {"notes": ["Band gap with the coupling: 1.26 eV, direct, at Γ, against 2.37 eV without it.", "Without the coupling, neither edge is a threefold level that lies clear of the other bands, so no split-off energy is given."]}, "run_times": {"this_calculation": ["r²SCAN single point (20 atoms, 18 k-points): 10 s on 4 vCPUs (AMD EPYC).", "r²SCAN single point (20 atoms, 72 k-points): 16 s on 16 vCPUs (Intel Xeon).", "r²SCAN single point with band energies (20 atoms, 18 k-points, bands at 47 k-points): 32 s on 16 vCPUs (Intel Xeon).", "r²SCAN single point with band energies (20 atoms, 18 k-points, bands at 4 k-points): 13 s on 4 vCPUs (AMD EPYC).", "r²SCAN+SOC single point with band energies (20 atoms, 18 k-points, with a search for the band edges over many further k-points): 18 min on 16 vCPUs (Intel Xeon).", "Together these used 4.9 vCPU-hours."]}}